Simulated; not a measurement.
{"formula": "K3Cd2SbO6", "space_group": "C2/m", "property": "point defect", "of": {"defect": "In on Cd's site"}, "method": {"name": "r²SCAN supercell at one k-point, searched from several starting structures in PBEsol, corrected for its size, and set against HSE06's band edges", "program": "VASP 6.6.1, with our DFT code for the band edges and the permittivity, and pydefect 0.10.1 for the correction"}, "notes": ["Charges from +1 to −1 were calculated, in a supercell of 60 atoms whose images lie 9.8 Å apart. There, at one mean-value k-point, away from Γ, VASP relaxed ten defect structures with PBEsol, and then, with r²SCAN, the best at each charge that the defect held. A relaxation stops, often at its first step in the second functional, once it is predicted to gain under 4 meV more in the first or 8 meV in the second, and that gain is counted. One that runs out of steps may have up to 50 meV left. The size correction (after Kumagai and Oba) uses a static permittivity of 7.8 to 11.8 by axis.", "The remaining notes are on the crystal's structure and ground state.", "The gap of an oxide of Zn, Cd, In or tetravalent Sn in r²SCAN is often half the real one."], "caution": "Some of these results are doubtful; see the notes after them.", "values": {"host_band_gap_eV": 3.33, "stable_charges": [1, 0], "further_charges_may_be_stable": true, "transition_levels": [{"charges": "+1/0", "above_valence_band_eV": 3.28, "below_conduction_band_eV": 0.05, "kind": "shallow donor"}], "formation_energy_with_fermi_level_at_valence_band_top_eV": {"+1": -2.43, "0": 0.85}, "formation_energy_with_fermi_level_in_mid_gap_eV": -0.77, "growth_for_these_energies": {"favours_the_defect": "most", "chemical_potentials_from_elements_at_0_K_eV": {"In": -1.12, "Cd": -0.24}, "in_equilibrium_with": ["solid KInO₂ from the Materials Project", "solid KSbO₂ from the Materials Project"]}}, "structure": {"cell": {"a": 5.797, "b": 10.029, "c": 6.353, "beta": 107.64}, "sites": [["K", "2a", 0, 0, 0], ["K", "4g", 0, 0.324, 0], ["Cd", "4h", 0, 0.1659, 0.5], ["Sb", "2d", 0, 0.5, 0.5], ["O", "4i", 0.2735, 0, 0.6895], ["O", "8j", 0.2084, 0.3542, 0.6859]], "relaxed_in": "r²SCAN", "starting_structure": "a calculated one from the Alexandria database"}, "ground_state": {"method": "r²SCAN", "program": "our DFT code", "energy_above_hull_meV_per_atom": 0, "magnetic_order": "none"}, "notes_on_the_results": {"notes": ["Aligned by the mean electrostatic potential, HSE06's valence-band top lies 0.76 eV below r²SCAN's, and its conduction-band bottom 0.24 eV above r²SCAN's, whose gap is 2.32 eV with the supercell's settings. These values leave out spin–orbit coupling, which hardly changes the ground state's gap. Unless it is said below, a deep level stays put while those edges move, so its depth changes by that edge's shift.", "The level (+1/0) is shallow: no deeper state of its electron was found by a search that began in PBEsol, and a hydrogen-like model with a calculated band mass of 0.34 free-electron masses binds it by roughly 0.047 eV.", "At a charge of +1, it has 6 O at 2.23 Å, where Cd had 6 O at 2.35 Å.", "At a charge of −1 the extra electrons spread widely from each of the search's usual starting structures that settled in PBEsol, whose conduction band lies too low. So four distorted starting structures were relaxed again at a k-point where that band lies 0.87 eV higher. None gave a settled structure with those electrons localised in the gap. A DX centre isn't ruled out.", "O₂ is taken as no richer than at 1000 K and 1 bar, and all else is at 0 K. With the Fermi level less than 2.43 eV above the valence-band top its energy is below zero, so it would form until it had pushed the Fermi level back.", "Only the nearest neighbours are listed, so longer bonds may be left out. HSE06 often makes so wide a gap too narrow, by a few tenths of an eV or, in the widest, by over 2 eV, so levels may lie further from one edge or both than is given, and one just inside the true gap may be missed. The edges' error also passes into the formation energies of charged states, and of those with a shallow or localised carrier."], "on_the_method": {"known_error": "Twenty donors' levels were 0.15 eV from measured ones on average, but the seven deeper than 0.1 eV were 0.4 off and the worst 1.4; formation energies were 0.5 eV off for Schottky and Frenkel pairs, nearly all in halides, and a like calculation of neutral oxygen vacancies was 0.8 eV off."}}, "run_times": {"this_property": ["Our DFT code, r²SCAN single point (12 atoms, 60 k-points): 20 s on 4 vCPUs (Intel Xeon Platinum 8259CL).", "Our DFT code, HSE06 single point with band energies (12 atoms, 63 k-points, bands at 4 k-points): 2.4 min on 16 vCPUs (Intel Xeon).", "Our DFT code, r²SCAN single point with band energies (12 atoms, 5×5×5 k-mesh, bands at 4 k-points): 20 s on 4 vCPUs (Intel Xeon).", "Our DFT code, r²SCAN DFPT Γ-point phonons, permittivity and Born charges with their ground state (12 atoms, 100 k-points, further k-points of its own for the field's response): 39 s on 16 vCPUs (Intel Xeon).", "pydefect, finite-size charge corrections, 12 runs: 2 s each on 4 vCPUs, summing to 24 s.", "Its runs, timed or not, include those on the perfect crystal, and any on an element, but not those behind its hull of competing phases."]}}